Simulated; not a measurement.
{"formula": "NaRhF6", "space_group": "C2/m", "property": "band gap", "method": {"name": "HSE06, without phonons or spin–orbit coupling", "program": "dft", "known_error": "In our one test on a magnet of a 4d or 5d metal HSE06's gap was about 2 eV wider than the measured one, and in 44 magnetic insulators of 3d metals it missed by 0.7 eV on average."}, "notes": ["The least direct gap is taken within one spin.", "Coordinates of k are in the reciprocal axes of the conventional cell.", "The remaining notes are on the crystal's structure and ground state.", "r²SCAN can choose the wrong magnetic order, or give one to a crystal that really has none."], "caution": "The crystal's structure or ground state is in some doubt; see the notes after the results.", "structure": {"cell": {"a": 9.351, "b": 5.889, "c": 5.469, "beta": 123.97}, "sites": [["Na", "2a", 0, 0, 0], ["Rh", "2d", 0, 0.5, 0.5], ["F", "4i", 0.2747, 0, 0.4122], ["F", "8j", 0.0627, 0.2744, 0.7801]], "relaxed_in": "r²SCAN", "starting_structure": "a calculated one from the Open Quantum Materials Database"}, "values": {"band_gap_eV": 1.89, "gap_type": "indirect", "valence_top_at": "zone-boundary point k = (0, 0, 0.5)", "conduction_bottom_at": "Γ", "least_direct_gap_eV": 1.95, "least_direct_gap_at": "zone-boundary point k = (0, 0, 0.5)"}, "ground_state": {"method": "r²SCAN", "program": "dft", "energy_above_hull_meV_per_atom": 6, "band_gap_eV": 0.23, "magnetic_order": "ferromagnetic", "kind_of_order_is_decided_in_this_method": false}, "notes_on_the_results": {"notes": ["Both edges belong to the minority spin.", "The remaining notes are on the crystal's structure and ground state.", "The crystal's relaxation began in space group Fm-3m with 8 atoms in the primitive cell, and didn't keep that symmetry.", "The crystal lies 6 meV per atom above another structure of this formula, one built by analogy with a form of LiRhF₆, in space group R-3.", "The magnetic order is undecided, since the lowest states are too close to rank with confidence.", "The gap depends on the order: in r²SCAN and on the same k-points, another state, with opposed spins and no net moment, has a gap that is 0.15 eV wider.", "The ground state leaves out spin–orbit coupling, which is strong on Rh, and can change or remove the moments, and with them the order and any gap."]}, "run_times": {"this_property": ["HSE06 single point with band energies (8 atoms, 60 k-points, bands at 4 k-points, spin-polarised): 25 s on 16 vCPUs (Intel Xeon)."]}}